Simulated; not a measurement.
{"formula": "Pd14SnSb", "space_group": "P4/mmm", "property": "optical response and colour of a metal", "method": {"name": "r²SCAN", "program": "dft", "known_error": "In our tests on 21 metals, its reflectance near 633 nm missed the measured one by 4 percentage points in the median, but by 19 to 28 in copper, TiN and AuAl₂, and in an earlier test by 38 in VN."}, "notes": ["The spectrum is that of independent particles, without local fields or spin–orbit coupling. The free electrons' damping isn't calculated, but taken as 0.1 eV. The transitions between bands are smeared by 0.1 eV, and their lifetimes, which would smooth peaks and dips, are left out.", "A reflectance is a flat surface's at normal incidence, and the colour is that of its mirror reflection in daylight. They and ε are means over polarisations. The film is free-standing and has that mean ε, and the sunlight is AM1.5G. The sphere is far smaller than the wavelength, and a value for a range is a mean over photon energy.", "The lowest plasmon is taken as the first energy at which ε₁ rises through zero with an ε₂ under 2, or under 5 if that zero is sharp."], "values": {"unscreened_plasma_energy_of_free_electrons_eV": 4.21, "polarisation_of_plasmon_and_onset": "none, as they are those of the mean ε", "lowest_plasmon_eV": null, "interband_onset_eV": null, "reflectance_percent": {"450 nm": 58, "550 nm": 60, "633 nm": 64, "650 nm": 65}, "permittivity_at_633_nm": {"ε1": -9.2, "ε2": 18}, "interband_ε2": {"0.5 eV": 103, "0.75 eV": 57, "1 eV": 38, "1.25 eV": 31, "1.5 eV": 26, "2 eV": 18, "3 eV": 11, "5 eV": 5.4}, "plasmonic_quality_−ε1/ε2_at_633_nm": 0.5, "colour_CIELAB": {"L*": 82, "a*": 1, "b*": 2, "C*": 3}, "sunlight_absorbed_by_an_opaque_piece_percent": 32, "daylight_through_a_10_nm_film_percent": 25, "width_of_hyperbolic_range_eV": 0.0, "absorption_of_a_small_sphere_in_water_um2_per_um3": {"400 to 700 nm": 17, "700 to 1350 nm": 4.3}, "mean_interband_ε2_from_800_to_2500_nm": 45}, "structure": {"cell": {"a": 5.705, "c": 7.611}, "sites": [["Pd", "1a", 0, 0, 0], ["Pd", "1c", 0.5, 0.5, 0], ["Pd", "2e", 0, 0.5, 0.5], ["Pd", "2f", 0, 0.5, 0], ["Pd", "8r", 0.2503, 0.2503, 0.2501], ["Sn", "1b", 0, 0, 0.5], ["Sb", "1d", 0.5, 0.5, 0.5]], "relaxed_in": "r²SCAN", "starting_structure": "a calculated one from the Alexandria database"}, "ground_state": {"method": "r²SCAN", "program": "dft", "energy_above_hull_meV_per_atom": 22, "magnetic_order": "none"}, "notes_on_the_results": {"notes": ["The free electrons' plasma energy is 4.21 eV (4.2 across c and 4.3 along c). The mean ε₁ first rises through zero at 6.90 eV, but with an ε₂ of 3.3 that is too damped to count as a plasmon. With such a loss a zero counts only if its width is under a fifth of its energy, and this one's width is 5.51 eV. The mean ε has no plasmon up to 24 eV.", "The mean ε₂ of the transitions between bands is already over 1 at 0.3 eV, the lowest energy that is looked at, so no onset is given.", "At 633 nm, depending on the polarisation, it reflects 62% across c and 67% along c, a contrast of 5 points.", "The absorption of a small sphere of it in water has no strong, clear peak between 0.5 and 5 eV, but rises to 82 μm² per μm³ by 5 eV. The sphere's plasmon needs ε₁ near −3.5 and a small ε₂.", "From 6.88 eV to 7.15 eV, ε₁ is negative for one polarisation and positive for another. But to count as hyperbolic it has to be larger in size than ε₂ in both, and no such range is 0.05 eV wide. Within that stretch it comes nearest at 6.92 eV, where ε is 0.06 + 3.4i across c and −0.05 + 3.2i along c."]}, "run_times": {"this_property": ["r²SCAN single point with independent-particle optics (16 atoms, 256 k-points, 289 bands, k·p interpolation between the k-points): 7.1 min on 4 vCPUs (Intel Xeon)."]}}